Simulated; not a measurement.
{"formula": "CaY3Au2", "space_group": "Pmc2_1", "property": "Mössbauer parameters", "of": {"nucleus": "197Au"}, "method": {"name": "r²SCAN", "program": "dft", "known_error": "Those of linear gold(I) were 11 to 38% too small, and those of square-planar gold(III) up to 1.9 mm/s off, most of all where the measured one is near zero."}, "notes": ["Spin–orbit coupling is left out, which can move the gradients at and beside Au. In our tests it moved some heavy elements' by next to nothing, and Bi's in Bi₂Se₃ by over half.", "The line was fitted to shifts from −1.47 to +2.45 mm/s, so one outside that range may be further off."], "structure": {"cell": {"a": 4.936, "b": 8.917, "c": 7.334}, "sites": [["Ca", "2a", 0, 0.077, 0], ["Y", "2a", 0, 0.3306, 0.3709], ["Y", "2b", 0.5, 0.1717, 0.6645], ["Y", "2b", 0.5, 0.4247, 0.0333], ["Au", "2a", 0, 0.3549, 0.7654], ["Au", "2b", 0.5, 0.1548, 0.2711]], "relaxed_in": "r²SCAN", "starting_structure": "a calculated one from the Alexandria database"}, "values": {"sites": {"Au1": {"isomer_shift_mm_per_s": null, "quadrupole_splitting_mm_per_s": -2.31, "Vzz_1e21_V_per_m2": -21.3, "asymmetry": 0.38, "Vzz_axis": "along a"}, "Au2": {"isomer_shift_mm_per_s": null, "quadrupole_splitting_mm_per_s": 1.67, "Vzz_1e21_V_per_m2": 15.7, "asymmetry": 0.11, "Vzz_axis": "at 16° to its shortest bond (to Y)"}}}, "ground_state": {"method": "r²SCAN", "program": "dft", "energy_above_hull_meV_per_atom": 14, "magnetic_order": "none"}, "notes_on_the_results": {"notes": ["The parameters are for atoms at rest. Velocities are for the γ ray of 77.3 keV. The splitting has the sign of eQVzz, for the ground level's tabulated quadrupole moment Q of +547 mb (Stone, IAEA, INDC(NDS)-0833, 2021). A site's number counts its element's sites in the structure's order.", "At Au1 the isomer shift comes out as +6.31 mm/s.", "At Au2 the isomer shift comes out as +6.74 mm/s.", "By Löwdin's projections in the DFT code, Au1's d orbitals hold 9.53 electrons, and dxy + dx²−y² − (dxz + dyz)/2 − dz² is +0.02, with z along the axis of Vzz; Au2's d orbitals hold 9.55 electrons, and dxy + dx²−y² − (dxz + dyz)/2 − dz² is 0.00, with z along the axis of Vzz. These counts move charge from anions to cations, so they compare only between sites with like neighbours, and to about 0.03 electron. A positive imbalance makes Vzz more positive, but uneven p orbitals, which aren't counted, often outweigh it.", "The isomer shift is against a source in Pt, from the density at the nucleus by a straight line that is fitted to the measured shifts of 12 sites. It misses those by nearly a fifth of their range, so the shift isn't given as a value."]}, "run_times": {"this_property": ["r²SCAN single point with electric field gradients (12 atoms, 540 k-points): 3.0 min on 4 vCPUs (Intel Xeon).", "r²SCAN single point with electric field gradients on a coarser k-mesh as a check (12 atoms, 280 k-points): 56 s on 4 vCPUs (Intel Xeon).", "r²SCAN single point (12 atoms, 280 k-points): 25 s on 16 vCPUs (AMD EPYC).", "Together these used 23 vCPU-minutes."]}}